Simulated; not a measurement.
{"formula": "Re2P", "space_group": "Pnma", "property": "relaxed structure and ground state", "method": {"name": "LDA", "program": "dft", "in_general": "The crystal is relaxed with density functional theory in a plane-wave PAW code, using LDA, the local density approximation, with spin. DFT starts from a learned potential's guess (PET-MAD or PET-OMat) where that lies near the starting structure, and from the starting structure too where the guess goes far. A few collinear magnetic orders are tried wherever a moment survives, and the relaxation keeps the starting symmetry unless such an order lowers it. All this is at 0 K, for perfectly ordered crystals, without zero-point energy, spin–orbit coupling, a Hubbard U or long-range dispersion forces.", "caveats": ["Its PAW files were made for PBE, and in tests two programs' LDA formation energies typically differed by 0.01 eV per atom, and by 0.02 in oxides."]}, "values": {"volume_Å3_per_atom": 13.3, "density_g_per_cm3": 16.79, "formation_energy_eV_per_atom": -0.373, "band_gap_eV": 0.0, "magnetic_order": "none"}, "structure": {"cell": {"a": 5.503, "b": 2.912, "c": 9.957}, "sites": [["Re", "4c", 0.1453, 0.25, 0.2138], ["Re", "4c", 0.174, 0.25, 0.9353], ["P", "4c", 0.0967, 0.25, 0.6021]], "relaxed_in": "LDA", "starting_structure": "a measured one from the Crystallography Open Database", "before_relaxation": {"space_group": "Pnma", "cell": {"a": 5.54, "b": 2.939, "c": 10.04}, "sites": [["Re", "4c", 0.148, 0.25, 0.215], ["Re", "4c", 0.1705, 0.25, 0.9345], ["P", "4c", 0.105, 0.25, 0.61]]}}, "measured": ["Measured at an unlisted temperature: a = 5.540 Å, b = 2.939 Å and c = 10.040 Å (Wyckoff, Crystal Structures, volume 1, 1963; COD 9009204). The relaxed volume is 2.4% smaller. In the measured cell, the relaxed fractional coordinates put every atom within 0.10 Å of its measured place."], "notes_on_the_results": {"notes": ["Relaxed Re₂P: space group Pnma, 12 atoms in the primitive cell, 13.30 Å³ per atom, 16.79 g/cm³", "Neighbours: Re1 has 4 P (2 at 2.32 and 2 at 2.69 Å, the nearest two 78° apart) and 9 Re at 2.72 to 2.91 Å. Re2 has 3 P (1 at 2.36 and 2 at 2.54 Å) and 9 Re at 2.72 to 2.91 Å [1 more P at 3.20 Å]. P has 7 Re at 2.32 to 2.69 Å and 2 P at 2.72 Å.", "Formation energy: −0.373 eV per atom, from hcp Re (space group P6_3/mmc) and black P (space group Cmce; measured enthalpies usually start from red P or else from white P, which lies higher).", "Magnetism: no moments. No lower state came from starting with parallel spins.", "Band gap (LDA): none, so it is a metal. The density of states at the Fermi level, averaged over about 0.1 eV, is 0.43 per eV per atom."]}, "run_times": {"this_calculation": ["LDA single point, 5 runs (12 atoms): from 8 s (64 k-points, spin-polarised) to 22 s (546 k-points) on 4 vCPUs (AMD EPYC), summing to 62 s.", "LDA relaxation, 2 runs (12 atoms): 6 s (240 k-points, 8 steps) and 13 s (546 k-points, 4 steps) on 16 vCPUs (AMD EPYC).", "LDA single point with band energies (12 atoms, 300 k-points, bands at 255 k-points): 7 s on 16 vCPUs (AMD EPYC).", "Together these used 11 vCPU-minutes."]}}